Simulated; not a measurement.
{"material": "amorphous SiO₂/largely crystalline HfO₂ with an oxide layer of 50% Eu and 50% Nb", "family": "dipole layers between amorphous silica and largely crystalline hafnia", "design": {"dopant": "Eu", "codopant": "Nb", "share": 50}, "added_cations_1e14_per_cm2": {"Eu": 3.63, "Nb": 3.63}, "method": "Learned potentials made this structure. NEP89 quenched the two films, and PET-MAD relaxed them, and then, with every mass set to 25 u, melted the middle of the stack at 5000 K, held it at 3200 K for 4.5 ps, cooled it to 1400 K in 9 ps and then to 100 K, and relaxed it. r²SCAN in VASP at 420 eV (PAW, Γ point, dipole correction) then relaxed it for up to 12 steps, towards 0.12 eV/Å. Atoms tagged 0 stayed where the potentials put them, and those tagged 2 moved as one body. A threshold shift is the vacuum step of a blank, which is the same stack with a layer of HfO₂, less this stack's. The learned potential is poor for open 4f shells, so it melted Y in place of Eu, and only the DFT relaxation tells the two apart. There Eu is trivalent, with its 4f electrons held in the core, so their levels are left out of the gap. Our DFT code has no PAW file of Eu, Gd or Yb with 4f in the core, so VASP calculated these cells. The undoped ones are our DFT code's.", "check_against_measurements": "This method missed its check: for six elements, differences between mean shifts were 0.32 V off, where 0.25 was allowed and predicting no change gives 0.44. That supports a large change's direction, and not its size. The other quantities are unchecked. No measured shift was compared for Eu. No measured shift was compared for Nb.", "limits": "There is no silicon channel, gate metal or fixed charge, and the layer was put at the interface by hand. The potentials have no explicit long-range electrostatics. PET-MAD's energies favour large dipoles more than r²SCAN's do, so it probably exaggerates differences between layers. The slab's free faces can set its gap. The melt's height is fixed by an assumed volume for each oxide, which the added thickness mostly repeats.", "note": "This is one small glass. Its step scatters from glass to glass by 0.6 to 1.2 V, depending on the layer, so only the mean of many is a prediction. A state's shares are of its weight inside VASP's PAW spheres, and another division would give other shares.", "zero_of_the_shifts": "The blank only adds HfO₂ to HfO₂, which should shift nothing, yet its vacuum step lies 0.26 ± 0.05 V from that of the stack with no layer, for an unknown cause. So the zero of these shifts is unsure by about that much, and those from the blank were mostly more negative than the measured ones. This layer's mean shift is negative from the blank and positive from the stack with no layer, so the calculation doesn't show which way it moves a threshold.", "threshold_shift_of_all_cells_V": {"mean": -0.213, "standard_error": 0.067, "cells": 127, "mean_from_the_stack_with_no_layer": 0.052}, "r2SCAN": {"vacuum_step_hafnia_less_silica_eV": -0.9, "slab_gap_eV": 3.372, "highest_filled_state_shares": {"O": 0.92, "Si": 0.0, "Hf": 0.08, "Nb": 0.0, "Eu": 0.0}, "lowest_empty_state_shares": {"O": 0.14, "Si": 0.0, "Hf": 0.05, "Nb": 0.77, "Eu": 0.03}, "threshold_shift_V": -1.005, "largest_force_left_eV_per_angstrom": 0.264, "dopants": {"Eu": {"effective_coordination_number": 5.05, "oxygen_bond_angstrom": 2.292, "share_of_its_oxygens_on_Si": 0.47, "share_of_its_oxygens_on_Hf": 0.26}, "Nb": {"effective_coordination_number": 4.3, "oxygen_bond_angstrom": 1.919, "share_of_its_oxygens_on_Si": 0.22, "share_of_its_oxygens_on_Hf": 0.44}}, "Si_O_Si_bridges": 42, "oxygens_on_one_Si": 12, "O_O_bonds": 0}, "structure_from_the_learned_potentials": {"cell_angstrom": [10.5, 10.5, 30.0], "elements": "O O O O O Si O Si O O O O Si O Si O Si O Si O O O O Si O Si Si Si O Si O O O Si O Si Si O Si Si O O Si O O Si O Si O O O O O O O Si Si O O O O Si O O O O O O Si O O Si O Hf O O O O Hf Hf O O Hf O O Hf O O Hf O Hf O O O O O Hf O Hf O O O O O O O Hf O O O Hf Hf Hf O O Hf O Hf Hf O O O Hf Hf Hf O O O O O O Hf Hf Hf O O Hf O O O O O O Hf O O O O O O Nb Eu O Eu O Nb Eu Nb O O O O O Nb O O O Eu", "tags": "000101110101011001100000000101101110000000101101110011000101111110111101122221211211221121212222121122221221211221121212221111222112111211111212111111111111111111111111", "positions_angstrom": [[1.98, 3.914, 8.127], [7.871, 2.614, 8.245], [5.545, 5.747, 6.749], [5.46, 8.298, 10.68], [4.013, 0.08, 6.169], [0.74, 0.769, 16.794], [3.56, 4.428, 11.043], [0.306, 5.114, 11.84], [9.98, 6.447, 5.367], [1.651, 5.694, 12.535], [4.756, 4.007, 8.517], [6.82, 0.351, 12.042], [0.583, 4.335, 8.857], [7.41, 9.744, 9.729], [3.985, 7.597, 10.572], [0.914, 9.46, 9.107], [7.845, 2.907, 6.63], [8.868, 6.151, 14.443], [2.27, 10.152, 9.659], [8.814, 4.104, 6.109], [8.344, 1.584, 5.795], [6.611, 7.559, 8.426], [1.002, 4.284, 5.713], [5.262, 9.753, 6.785], [1.362, 9.98, 6.593], [8.335, 0.04, 6.317], [10.143, 5.045, 6.208], [3.21, 0.616, 12.311], [5.351, 8.254, 6.162], [7.043, 4.36, 11.329], [2.436, 1.6, 13.367], [2.798, 0.661, 8.421], [8.781, 0.975, 14.039], [8.047, 0.063, 10.973], [4.436, 1.408, 11.559], [9.176, 7.733, 6.006], [5.084, 4.227, 6.947], [10.095, 8.07, 7.302], [2.203, 3.553, 6.539], [0.196, 9.522, 7.658], [6.27, 3.27, 6.379], [4.989, 9.603, 8.372], [5.805, 1.619, 12.383], [9.394, 0.018, 7.572], [8.699, 1.441, 10.471], [4.512, 4.926, 9.819], [2.123, 1.965, 6.234], [3.206, 5.299, 12.405], [3.812, 9.766, 12.944], [5.987, 5.15, 10.419], [6.756, 10.362, 6.656], [8.835, 9.25, 5.388], [3.941, 6.423, 9.452], [2.175, 4.352, 16.815], [10.26, 2.956, 9.029], [2.582, 0.539, 6.821], [6.294, 7.138, 6.879], [3.031, 8.785, 10.124], [7.734, 7.048, 6.198], [3.68, 4.578, 13.736], [8.345, 4.052, 10.416], [8.391, 6.497, 12.922], [7.332, 5.315, 12.573], [10.457, 3.69, 12.505], [2.093, 0.452, 11.068], [10.331, 5.324, 7.81], [6.505, 2.949, 11.847], [0.733, 5.047, 10.267], [8.77, 2.753, 9.555], [5.477, 1.675, 13.948], [3.7, 4.014, 6.131], [6.143, 8.841, 9.301], [9.538, 8.901, 14.828], [1.84, 7.429, 23.105], [5.338, 0.746, 24.633], [0.09, 1.059, 22.806], [5.337, 3.553, 24.57], [6.258, 6.823, 14.97], [8.841, 2.179, 23.1], [0.152, 8.888, 20.488], [5.632, 5.395, 17.097], [1.838, 0.746, 24.628], [6.323, 3.43, 17.299], [4.117, 0.059, 20.194], [5.342, 8.806, 24.579], [5.341, 7.43, 23.109], [3.57, 5.65, 18.99], [4.274, 10.278, 16.619], [3.591, 10.095, 24.204], [4.132, 8.104, 18.427], [0.092, 10.097, 24.202], [10.434, 4.909, 18.682], [3.59, 1.06, 22.813], [8.841, 5.994, 24.63], [5.336, 5.992, 24.632], [7.094, 8.838, 22.628], [7.114, 3.716, 20.525], [0.09, 6.312, 22.81], [5.782, 0.767, 15.712], [1.518, 1.563, 17.948], [1.839, 5.993, 24.626], [3.59, 6.313, 22.81], [1.836, 3.553, 24.565], [7.09, 6.314, 22.817], [1.734, 7.128, 17.278], [3.584, 3.583, 22.615], [0.088, 4.842, 24.195], [7.173, 7.508, 19.031], [0.09, 8.833, 22.624], [8.92, 4.936, 20.825], [0.029, 3.743, 20.517], [3.586, 4.843, 24.196], [5.339, 2.178, 23.104], [5.54, 5.162, 20.504], [7.327, 4.915, 18.788], [7.091, 10.096, 24.208], [4.811, 2.547, 16.31], [1.839, 2.178, 23.097], [3.518, 8.751, 20.413], [1.843, 8.804, 24.574], [8.839, 3.554, 24.569], [0.085, 3.584, 22.612], [2.676, 1.259, 19.537], [3.817, 4.08, 20.543], [8.854, 6.27, 19.245], [5.375, 2.692, 21.114], [7.088, 3.587, 22.617], [7.09, 1.064, 22.819], [8.842, 8.805, 24.582], [8.829, 7.604, 20.994], [7.586, 4.014, 15.91], [7.088, 4.844, 24.201], [5.514, 6.342, 18.835], [8.219, 0.9, 18.743], [5.342, 7.886, 20.893], [8.845, 0.747, 24.63], [7.212, 8.891, 20.468], [8.941, 2.35, 20.563], [1.806, 4.679, 20.262], [1.704, 9.858, 19.684], [6.779, 10.192, 19.059], [3.599, 8.836, 22.623], [6.932, 2.462, 18.979], [8.841, 7.432, 23.11], [0.822, 1.696, 15.464], [9.795, 0.201, 17.397], [1.656, 2.211, 20.955], [3.769, 7.915, 15.335], [7.601, 7.915, 12.85], [8.684, 6.719, 17.081], [8.341, 9.721, 13.762], [5.24, 8.192, 13.561], [9.018, 10.107, 20.227], [0.172, 1.763, 13.329], [7.235, 1.398, 16.827], [3.241, 8.726, 16.805], [10.279, 8.318, 16.805], [7.552, 5.892, 15.799], [9.161, 9.881, 11.918], [1.524, 9.772, 16.53], [1.833, 7.686, 21.026], [6.589, 9.688, 14.657], [3.9, 6.842, 12.063], [1.828, 5.432, 18.192], [9.676, 6.287, 11.965], [10.233, 7.776, 18.91], [3.768, 2.859, 19.05], [3.057, 3.058, 15.128]]}, "structure_after_r2SCAN": {"cell_angstrom": [10.5, 10.5, 30.0], "elements": "O O O O O Si O Si O O O O Si O Si O Si O Si O O O O Si O Si Si Si O Si O O O Si O Si Si O Si Si O O Si O O Si O Si O O O O O O O Si Si O O O O Si O O O O O O Si O O Si O Hf O O O O Hf Hf O O Hf O O Hf O O Hf O Hf O O O O O Hf O Hf O O O O O O O Hf O O O Hf Hf Hf O O Hf O Hf Hf O O O Hf Hf Hf O O O O O O Hf Hf Hf O O Hf O O O O O O Hf O O O O O O Nb Eu O Eu O Nb Eu Nb O O O O O Nb O O O Eu", "tags": "000101110101011001100000000101101110000000101101110011000101111110111101122221211211221121212222121122221221211221121212221111222112111211111212111111111111111111111111", "positions_angstrom": [[1.98, 3.914, 8.127], [7.871, 2.614, 8.245], [5.545, 5.747, 6.749], [5.464, 8.307, 10.672], [4.013, 0.08, 6.169], [1.031, 1.062, 16.651], [3.567, 4.456, 11.034], [0.33, 5.155, 11.799], [9.98, 6.447, 5.367], [1.667, 5.654, 12.567], [4.756, 4.007, 8.517], [6.854, 0.377, 11.998], [0.583, 4.335, 8.857], [7.434, 9.741, 9.707], [3.975, 7.62, 10.549], [0.914, 9.46, 9.107], [7.845, 2.907, 6.63], [8.973, 6.175, 14.438], [2.259, 10.17, 9.657], [8.814, 4.104, 6.109], [8.344, 1.584, 5.795], [6.611, 7.559, 8.426], [1.002, 4.284, 5.713], [5.262, 9.753, 6.785], [1.362, 9.98, 6.593], [8.335, 0.04, 6.317], [10.143, 5.045, 6.208], [3.271, 0.684, 12.235], [5.351, 8.254, 6.162], [7.071, 4.436, 11.299], [2.55, 1.71, 13.263], [2.798, 0.661, 8.421], [8.839, 1.092, 13.988], [8.077, 0.092, 10.924], [4.496, 1.428, 11.419], [9.176, 7.733, 6.006], [5.084, 4.227, 6.947], [10.095, 8.07, 7.302], [2.203, 3.553, 6.539], [0.196, 9.522, 7.658], [6.27, 3.27, 6.379], [4.989, 9.603, 8.372], [5.84, 1.668, 12.28], [9.394, 0.018, 7.572], [8.695, 1.491, 10.455], [4.515, 4.952, 9.807], [2.123, 1.965, 6.234], [3.235, 5.342, 12.393], [3.85, 9.827, 12.852], [5.984, 5.217, 10.416], [6.756, 10.362, 6.656], [8.835, 9.25, 5.388], [3.939, 6.447, 9.423], [2.439, 4.652, 16.853], [10.26, 2.956, 9.029], [2.582, 0.539, 6.821], [6.294, 7.138, 6.879], [3.038, 8.821, 10.115], [7.734, 7.048, 6.198], [3.8, 4.699, 13.723], [8.355, 4.134, 10.355], [8.462, 6.533, 12.937], [7.387, 5.371, 12.55], [10.425, 3.705, 12.36], [2.079, 0.499, 11.051], [10.331, 5.324, 7.81], [6.548, 2.999, 11.761], [0.773, 5.103, 10.232], [8.764, 2.8, 9.548], [5.504, 1.765, 13.835], [3.7, 4.014, 6.131], [6.151, 8.846, 9.297], [9.742, 9.015, 14.687], [2.237, 7.996, 23.054], [5.734, 1.313, 24.582], [0.486, 1.627, 22.756], [5.734, 4.12, 24.52], [6.431, 6.943, 14.978], [9.238, 2.746, 23.05], [0.5, 9.375, 20.41], [5.848, 5.7, 17.251], [2.234, 1.314, 24.577], [6.24, 3.706, 17.419], [4.448, 0.584, 20.083], [5.738, 9.374, 24.528], [5.738, 7.998, 23.059], [3.91, 6.057, 19.014], [4.495, 10.603, 16.589], [3.988, 10.662, 24.154], [4.425, 8.497, 18.468], [0.488, 10.664, 24.152], [10.728, 5.304, 18.67], [3.986, 1.628, 22.762], [9.237, 6.561, 24.58], [5.732, 6.56, 24.582], [7.491, 9.406, 22.577], [7.505, 4.167, 20.515], [0.486, 6.88, 22.76], [5.96, 0.998, 15.621], [1.98, 1.91, 17.648], [2.235, 6.56, 24.575], [3.986, 6.881, 22.76], [2.233, 4.121, 24.515], [7.486, 6.881, 22.767], [2.037, 7.487, 17.222], [3.98, 4.15, 22.565], [0.484, 5.41, 24.144], [7.512, 7.985, 19.03], [0.486, 9.401, 22.574], [9.291, 5.472, 20.814], [0.34, 4.245, 20.515], [3.983, 5.41, 24.146], [5.735, 2.746, 23.053], [5.833, 5.617, 20.592], [7.597, 5.438, 18.9], [7.488, 10.664, 24.158], [4.991, 2.747, 16.212], [2.235, 2.745, 23.046], [3.877, 9.284, 20.379], [2.24, 9.372, 24.523], [9.235, 4.122, 24.518], [0.482, 4.152, 22.561], [3.055, 1.73, 19.341], [4.166, 4.487, 20.486], [9.168, 6.738, 19.237], [5.773, 3.152, 21.039], [7.485, 4.155, 22.567], [7.487, 1.631, 22.768], [9.238, 9.373, 24.532], [9.217, 8.139, 20.963], [7.589, 4.165, 16.068], [7.485, 5.411, 24.151], [5.847, 6.789, 18.962], [8.411, 1.206, 18.488], [5.697, 8.386, 20.855], [9.241, 1.314, 24.579], [7.579, 9.379, 20.446], [9.28, 2.925, 20.87], [2.144, 5.132, 20.245], [2.038, 10.381, 19.589], [6.972, 10.62, 19.074], [3.995, 9.404, 22.572], [7.482, 2.931, 18.89], [9.238, 8.0, 23.06], [0.954, 1.933, 15.289], [10.104, 0.528, 17.284], [2.167, 2.709, 20.828], [4.03, 8.129, 15.349], [7.701, 7.969, 12.812], [8.932, 7.013, 17.077], [8.426, 9.809, 13.716], [5.35, 8.268, 13.486], [9.355, 10.567, 20.017], [0.267, 1.741, 13.074], [7.394, 1.533, 16.78], [3.485, 9.012, 16.802], [10.542, 8.591, 16.709], [7.703, 6.053, 15.911], [9.243, 9.964, 11.847], [1.79, 10.076, 16.382], [2.201, 8.243, 20.979], [6.686, 9.822, 14.644], [3.868, 6.885, 12.029], [2.14, 5.804, 18.202], [9.732, 6.345, 11.951], [10.614, 8.172, 18.891], [4.308, 3.31, 18.883], [3.092, 3.165, 15.13]]}, "run_times": ["melt and quench of 2 cells with the learned potential PET-MAD, 64 runs (168 atoms): 2,501 to 6,194 s each on 4 vCPUs (AMD EPYC, Intel Xeon).", "r²SCAN relaxation in VASP, 128 runs (168 atoms): 1,434 to 18,487 s each on 16 vCPUs (AMD EPYC, Intel Xeon).", "HSE06 single point in VASP, 4 runs (168 atoms): 1,682 to 2,807 s each on 16 vCPUs (AMD EPYC, Intel Xeon)."]}